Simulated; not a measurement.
{"formula": "Pb2V2O5(SeO3)2", "space_group": "P-1", "property": "the band gap in LAK, TASK, mTASK or HLE17, semilocal stand-ins for a hybrid", "method": {"name": "a meta-GGA made for gaps, starting from the crystal as relaxed in r²SCAN", "program": "VASP 6.6.1", "settings": {"functional": "LAK"}, "run_in": "LAK", "in_general": "Each meta-GGA is self-consistent on the ground state's structure and magnetic order, without spin–orbit coupling. Against measured gaps, our mean signed errors for s–p semiconductors and for insulators over 4.5 eV were: TASK +0.1 and −0.5 eV, mTASK +0.4 and +0.5, LAK −0.2 and −2.4, HLE17 −0.3 and −1.7, and r²SCAN −0.6 and −2.5. All were low for oxides with empty d shells, and TASK averaged −0.7 in oxides and fluorides. VASP gives the levels, and our own scripts find the band edges. Any check in GPAW calls Libxc through a wrapper of our own for LAK and HLE17, and makes some of its PAW files afresh."}, "values": {"band_gap_in_LAK_in_eV": 2.72, "excess_of_the_least_direct_gap_over_the_band_gap_in_LAK_in_eV": 0.04}, "structure": {"cell": {"a": 6.864, "b": 7.191, "c": 9.865, "alpha": 96.62, "beta": 93.55, "gamma": 95.54}, "sites": [["Pb", "2i", 0.1308, 0.4494, 0.2516], ["Pb", "2i", 0.1761, 0.1435, 0.8937], ["V", "2i", 0.333, 0.9433, 0.2474], ["V", "2i", 0.3403, 0.8387, 0.5507], ["Se", "2i", 0.3347, 0.661, 0.9525], ["Se", "2i", 0.3407, 0.4032, 0.5993], ["O", "2i", 0.119, 0.75, 0.9224], ["O", "2i", 0.1204, 0.7327, 0.532], ["O", "2i", 0.1345, 0.7827, 0.2253], ["O", "2i", 0.23, 0.3945, 0.7458], ["O", "2i", 0.2575, 0.1216, 0.1764], ["O", "2i", 0.2659, 0.471, 0.0364], ["O", "2i", 0.3328, 0.0226, 0.4328], ["O", "2i", 0.3666, 0.9745, 0.7078], ["O", "2i", 0.4472, 0.7008, 0.3709], ["O", "2i", 0.4512, 0.819, 0.0893], ["O", "2i", 0.4609, 0.6306, 0.6261]], "relaxed_in": "r²SCAN", "starting_structure": "a measured one from the Crystallography Open Database"}, "notes_on_the_results": {"notes": ["Band gap in LAK, by VASP, on the structure that r²SCAN gave: 2.72 eV, indirect, from a point near k = (0.4, 0.14, −0.45) to a point near k = (−0.42, 0.4, 0.37). The least direct gap is 2.76 eV, at a point near k = (0.46, 0.34, −0.57). Here k is in the reciprocal axes of the conventional cell.", "Band gap in r²SCAN itself, by our DFT code in the ground state: 2.65 eV, indirect, from a point near k = (0.34, 0.11, −0.43) to a point near k = (−0.44, 0.37, 0.36)."]}, "run_times": {"this_calculation": ["VASP, LAK ground state and band-edge search (34 atoms, 24 k-points): 2.4 h on 16 vCPUs (AMD EPYC)."]}}